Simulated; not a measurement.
{"formula": "RbPbPS4", "space_group": "P2_12_12_1", "property": "Seebeck coefficient against doping and temperature", "of": {"carriers": "electrons"}, "method": {"name": "Boltzmann equation at a constant relaxation time, on HSE06's bands with spin–orbit coupling, as our own script fitted them to its levels and r²SCAN's", "program": "The DFT code and BoltzTraP2 26.3.1", "known_error": "In our only tests with gaps over 1 eV in r²SCAN, on three oxides and TiCoSb, whose gaps reach 2.2 eV, it fell short of all 14 measured coefficients, typically by a third. Our checks add no k-points between the lines that a note describes, so a value can occasionally be off by several times what they show, above all where many bands cross near an edge, as in a supercell."}, "notes": ["Each mass is that of one parabolic band with as many electrons and the same conductivity or Seebeck coefficient.", "While one sign of carrier conducts, the coefficient depends on how the relaxation time changes with energy, and not on its length. The second set of values has scattering in proportion to the density of states, which in doped crystals missed measurements by more, nearly always falling short, and sometimes had the wrong sign.", "The highest power factor is sought among the dopings of 10¹⁷ to 10²¹ per cm³ that give the coefficient the carriers' own sign, and leave the Fermi level within 0.5 eV of the gap.", "Doping only moves the Fermi level in the static crystal's bands, which is crude at 10²¹ per cm³. Phonon drag and polarons are left out, and whether the crystal can be so doped or so heated isn't calculated.", "The remaining notes are on the crystal's structure and ground state.", "The gap in r²SCAN+rVV10 is typically 20 to 30% too narrow, by our tests.", "With spin–orbit coupling a gap in r²SCAN+rVV10 is usually too narrow, so it needn't be nearer the real one than the gap without."], "caution": "Some of these results are doubtful; see the notes after them.", "values": {"net_doping_per_cm3": [1e+18, 1e+19, 1e+20, 1e+21], "seebeck_coefficient_microvolt_per_K": {"300 K": [-553, -355, -160, -48], "600 K": [-628, -430, -235, -84], "900 K": [-679, -481, -285, -113]}, "seebeck_coefficient_with_scattering_by_density_of_states_microvolt_per_K": {"300 K": [-527, -329, -138, -3], "600 K": [-588, -390, -193, -29], "900 K": [-630, -431, -234, -59]}, "seebeck_coefficient_by_axis_microvolt_per_K": {"a": {"300 K": [-556, -358, -164, -49], "600 K": [-632, -434, -239, -87], "900 K": [-683, -485, -290, -116]}, "b": {"300 K": [-543, -345, -151, -43], "600 K": [-612, -414, -218, -67], "900 K": [-660, -462, -266, -96]}, "c": {"300 K": [null, null, null, null], "600 K": [null, null, null, null], "900 K": [null, null, null, null]}}, "conductivity_over_relaxation_time_1e18_per_ohm_m_s": {"300 K": [0.028, 0.28, 2.8, 19], "600 K": [0.025, 0.25, 2.4, 18], "900 K": [0.021, 0.21, 2.0, 16]}, "conductivity_over_relaxation_time_by_axis_1e18_per_ohm_m_s": {"a": {"300 K": [0.065, 0.65, 6.4, 46], "600 K": [0.058, 0.58, 5.6, 44], "900 K": [0.05, 0.5, 4.9, 40]}, "b": {"300 K": [0.02, 0.2, 1.8, 9.6], "600 K": [0.015, 0.15, 1.4, 8.9], "900 K": [0.012, 0.12, 1.1, 7.8]}, "c": {"300 K": [null, null, null, null], "600 K": [null, null, null, null], "900 K": [null, null, null, null]}}, "fermi_level_above_the_conduction_band_bottom_eV": {"300 K": [-0.11, -0.05, 0.03, 0.21], "600 K": [-0.26, -0.15, -0.02, 0.19], "900 K": [-0.45, -0.27, -0.08, 0.16]}, "conductivity_mass_in_electron_masses": {"300 K": [0.99, 0.99, 1.0, 1.5], "600 K": [1.1, 1.1, 1.2, 1.6], "900 K": [1.4, 1.4, 1.4, 1.8]}, "seebeck_mass_in_electron_masses": {"300 K": [1.6, 1.6, 1.5, 1.6], "600 K": [1.4, 1.4, 1.4, 1.5], "900 K": [1.4, 1.4, 1.4, 1.4]}, "highest_power_factor_over_relaxation_time_1e10_W_per_m_K2_s": {"300 K": 7.1, "600 K": 15, "900 K": 23}, "doping_at_that_power_factor_per_cm3": {"300 K": 9e+19, "600 K": 3e+20, "900 K": 5e+20}, "seebeck_coefficient_at_that_power_factor_microvolt_per_K": {"300 K": -167, "600 K": -158, "900 K": -165}, "gap_of_these_bands_eV": 2.87}, "structure": {"cell": {"a": 6.435, "b": 6.712, "c": 17.191}, "sites": [["Rb", "4a", 0.0114, 0.0045, 0.0423], ["Pb", "4a", 0.2117, 0.5262, 0.7302], ["P", "4a", 0.2191, 0.0114, 0.3476], ["S", "4a", 0.0438, 0.5062, 0.0866], ["S", "4a", 0.098, 0.7502, 0.8745], ["S", "4a", 0.1114, 0.2411, 0.8675], ["S", "4a", 0.1511, 0.0336, 0.2304]], "relaxed_in": "r²SCAN+rVV10", "starting_structure": "a measured one from the Crystallography Open Database"}, "ground_state": {"method": "r²SCAN+rVV10", "program": "dft", "energy_above_hull_meV_per_atom": 0, "magnetic_order": "none"}, "notes_on_the_results": {"notes": ["The bands are r²SCAN's, corrected by a fit to HSE06's own levels at 34 k-points. Near the edges the fit misses a point that is left out of it by about 7 meV, on average.", "The bands have a gap of 2.87 eV, against a gap of 2.41 eV in r²SCAN with spin–orbit coupling.", "The sums count the calculated bands' states within 1.2 eV of the band edges, with BoltzTraP2's limit on the Fermi function's argument (fd._FD_XMAX) set to 60. For the second set, our script finds the mean squared velocity at each energy in bins of 0.005 meV, on up to eight randomly shifted k-meshes.", "BoltzTraP2 interpolated the bands from 342 k-points that symmetry leaves distinct, and misses further points near the edges by about 2 meV. The crystal's lattice planes lie up to 17.2 Å apart, so each k-point near a band edge was put on a line of 16 across the zone, at right angles to those planes. As a check, the sums were repeated with lines of half as many, and with a Fourier series that is smoother from one line to the next, each time with other random shifts. That changes the given tables of Seebeck coefficients and conductivities by 5% or less, with a coefficient's size taken as at least 86 μV/K and at most 500. Any that it changes by over 5%, or doesn't give, is null, as is an axis's coefficient wherever its conductivity is. So is any mass or power factor that rests on one, or itself changes by over 10%, or whose best doping isn't settled. The values along an axis are null wherever it conducts under 2% as well as the best, since the fit's errors of a few meV can exceed the bands' own dispersion along it.", "The values without an axis are for grains of all orientations side by side. It can conduct under 5% as well along c as it does at best, so the coefficient there is of little use."]}, "run_times": {"this_property": ["r²SCAN single point (28 atoms, 18 k-points): 22 s on 4 vCPUs (AMD EPYC).", "r²SCAN single point (28 atoms, 60 k-points): 22 s on 16 vCPUs (AMD EPYC).", "r²SCAN single point with band energies, 3 runs (28 atoms, 18 k-points): from 20 s (bands at 10 k-points) to 28 s (bands at 37 k-points) on 16 vCPUs (AMD EPYC), summing to 73 s.", "r²SCAN+SOC single point with band energies, 5 runs (28 atoms, 18 k-points): from 24 s (bands at 4 k-points) to 4.6 min (bands at 70 k-points) on 16 vCPUs, summing to 9.3 min.", "Gaussian-process model of a hybrid's correction to the bands, 3 runs: 1 to 3 s each on 4 vCPUs (AMD EPYC), summing to 5 s.", "HSE06+SOC single point with band energies, 5 runs (28 atoms, 9 k-points, bands at 6 k-points, light settings): 4.6 to 7.3 min each on 32 vCPUs (Intel Xeon), summing to 28 min.", "r²SCAN+SOC single point with band energies, 4 runs (28 atoms, 18 k-points, bands at 58 k-points): 2.4 to 7.2 min each on 16 vCPUs (Intel Xeon), summing to 19 min.", "BoltzTraP2, band interpolation and Boltzmann transport, 3 runs (28 atoms, 48 bands): from 31 s (185 irreducible k-points) to 57 s (342 irreducible k-points) on 4 vCPUs (AMD EPYC), summing to 2.1 min.", "Together these used 23 vCPU-hours."]}}